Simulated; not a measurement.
{"formula": "LaYPt4", "space_group": "F-43m", "property": "optical response and colour of a metal", "method": {"name": "r²SCAN", "program": "dft", "known_error": "In our tests on 21 metals, its reflectance near 633 nm missed the measured one by 4 percentage points in the median, but by 19 to 28 in copper, TiN and AuAl₂, and in an earlier test by 38 in VN."}, "notes": ["The spectrum is that of independent particles, without local fields or spin–orbit coupling. The free electrons' damping isn't calculated, but taken as 0.1 eV. The transitions between bands are smeared by 0.1 eV, and their lifetimes, which would smooth peaks and dips, are left out.", "A reflectance is a flat surface's at normal incidence, and the colour is that of its mirror reflection in daylight. They and ε are means over polarisations. The film is free-standing and has that mean ε, and the sunlight is AM1.5G. The sphere is far smaller than the wavelength, and a value for a range is a mean over photon energy.", "r²SCAN misplaces the f levels of La, so the transitions from or to them are unreliable.", "The lowest plasmon is taken as the first energy at which ε₁ rises through zero with an ε₂ under 2, or under 5 if that zero is sharp. The strongest peak of energy loss can lie far higher. Over 8 eV ε₁ often grazes zero, so the plasmon can be many eV wide, and another zero could have counted. Its energy hasn't been tested against measurement."], "structure": {"cell": {"a": 7.739}, "sites": [["La", "4a", 0, 0, 0], ["Y", "4c", 0.25, 0.25, 0.25], ["Pt", "16e", 0.6245, 0.6245, 0.6245]], "relaxed_in": "r²SCAN", "starting_structure": "a calculated one from the Alexandria database"}, "values": {"unscreened_plasma_energy_of_free_electrons_eV": 3.01, "lowest_plasmon_eV": 12.11, "interband_onset_eV": null, "reflectance_percent": {"450 nm": 53, "550 nm": 62, "633 nm": 60, "650 nm": 59}, "permittivity_at_633_nm": {"ε1": 2.1, "ε2": 32}, "interband_ε2": {"0.5 eV": 62, "0.75 eV": 68, "1 eV": 49, "1.25 eV": 26, "1.5 eV": 27, "2 eV": 31, "3 eV": 16, "5 eV": 8.8}, "colour_CIELAB": {"L*": 82, "a*": -2, "b*": 6, "C*": 7}, "sunlight_absorbed_by_an_opaque_piece_percent": 40, "daylight_through_a_10_nm_film_percent": 17, "absorption_of_a_small_sphere_in_water_um2_per_um3": {"400 to 700 nm": 13, "700 to 1350 nm": 4.6}, "mean_interband_ε2_from_800_to_2500_nm": 47}, "ground_state": {"method": "r²SCAN", "program": "dft", "energy_above_hull_meV_per_atom": 41, "magnetic_order": "none"}, "notes_on_the_results": {"notes": ["The mean ε₁ first rises through zero at 0.35 eV, but with an ε₂ of 83 that is too damped to count as a plasmon. The lowest zero that is sharp, or has little loss, is the plasmon at 12.11 eV.", "Up to 8 eV, the mean ε₂ of the transitions between bands has local peaks of 32 at 2.0 eV and 9.2 at 5.1 eV. It is already over 1 at 0.3 eV, the lowest energy that is looked at, so no onset is given. A clear window, in which it stays under 1 just above the plasmon, is looked for only where the plasmon lies under 5 eV.", "Between 0.5 and 5 eV, a small sphere of it in water absorbs with its most prominent peak at 4.29 eV, where its cross-section for each volume is 60 μm² per μm³ and ε is −1.8 + 7.3i. The sphere's plasmon needs ε₁ near −3.5 and a small ε₂."]}, "run_times": {"this_property": ["r²SCAN single point with independent-particle optics (6 atoms, 8×8×8 k-mesh, 120 bands, k·p interpolation between the k-points): 43 s on 4 vCPUs (AMD EPYC)."]}}